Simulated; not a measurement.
{"formula": "AgFeS2", "space_group": "I-42d", "property": "altermagnetism and spin splitting", "method": {"name": "r²SCAN", "program": "dft", "known_error": "Its classing of a given order agreed with a second analysis for all 137 antiferromagnets in our tests, and r²SCAN overstated the largest splitting by 40% in the one metal that we set against photoemission (Yang et al., arXiv:2405.12575)."}, "notes": ["A mean splitting is over a k-mesh with points where symmetry allows no splitting, which in our tests made it typically 5% too low, and can hide most of a small one.", "The search can miss an order that alternates from cell to cell, which would be no altermagnet. In our tests on 166 altermagnets that such a search had put below all other sorts of order, a missed one cut that lead by over 25% in a quarter of them, and lay below the altermagnet in two.", "The remaining notes are on the crystal's structure and ground state.", "r²SCAN's large moments can open a gap in a chalcogenide or pnictide of Fe, Co or Ni that is really a metal, as FeSe is, though a real gap may also be over twice as wide.", "r²SCAN can choose the wrong magnetic order, or give one to a crystal that really has none."], "structure": {"cell": {"a": 5.653, "c": 10.398}, "sites": [["Ag", "4a", 0, 0, 0], ["Fe", "4b", 0, 0, 0.5], ["S", "8d", 0.2947, 0.25, 0.125]], "relaxed_in": "r²SCAN", "starting_structure": "a measured one from the Crystallography Open Database"}, "values": {"is_altermagnet": true, "largest_spin_moment_within_a_sphere_μB": 3.39, "wave_type": "g", "mean_splitting_in_the_top_1_eV_of_filled_states_eV": 0.028, "mean_splitting_in_the_bottom_1_eV_of_empty_states_eV": 0.015, "largest_splitting_in_those_filled_states_eV": 0.152, "is_clearly_below_other_sorts_of_order": true, "best_other_order_less_best_altermagnet_meV_per_magnetic_atom": 78}, "ground_state": {"method": "r²SCAN", "program": "dft", "energy_above_hull_meV_per_atom": 0, "magnetic_order": "antiferromagnetic"}, "notes_on_the_results": {"notes": ["In the calculated order, spins are opposed in all of the Fe–Fe pairs at 3.84 Å. The real crystal's pattern can be another.", "It is an altermagnet, of g-wave type. No translation or inversion takes one spin's atoms to the other's, but a twofold rotation does. So the two spins' bands are split, with a sign that changes across four surfaces through Γ. Of the orders that were searched, the best that isn't an altermagnet lies 78 meV per Fe higher. That compares the best order of each sort on the structure and k-points of the search's rougher runs, and so leaves out what each gains by relaxing.", "The splittings leave out spin–orbit coupling, and are between each band and the same band of the other spin at its k-point. The largest splitting found in the top 1 eV of the filled states is 0.15 eV, between −1.14 and −0.99 eV from the valence top, at a point near k = (0.4, 0.1, 0.13). Bands are paired in order of energy, which understates a splitting where they cross. Here k is in the reciprocal axes of the conventional cell."]}}